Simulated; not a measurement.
{"formula": "ScNbMn4", "space_group": "R3m", "property": "plasma frequency and Fermi velocity", "method": {"name": "r²SCAN", "program": "The DFT code and BoltzTraP2 26.3.1", "known_error": "In our tests on 28 metals, its plasma frequencies missed the measured ones by 13% in the median and were mostly too high, most of all in the magnets Fe and FeSn, at 1.7 and 2.6 times the measured."}, "notes": ["BoltzTraP2 interpolated the bands from 231 irreducible k-points. The sums over the Fermi surface are at 300 K, without spin–orbit coupling. The plasma frequency is Drude's, unscreened. All electrons are taken to have one mean free path λ, which isn't calculated. Correlations that make electrons heavier are left out.", "These are the figures of the magnetic order that is given, and can change much with that order.", "The remaining notes are on the crystal's structure and ground state.", "r²SCAN can give a metal moments that are too large, or that the real one lacks, and can choose the wrong order.", "r²SCAN's large moments on Mn made several metals' volumes over 5% too large in our tests."], "caution": "The crystal's structure or ground state is in some doubt; see the notes after the results.", "values": {"plasma_frequency_eV": 3.03, "rms_fermi_velocity_1e5_m_per_s": 2.68, "resistivity_times_mean_free_path_1e-16_ohm_m2": 15.8, "lowest_plasma_frequency_eV": 2.98, "highest_plasma_frequency_eV": 3.05, "resistivity_times_mean_free_path_along_best_axis_1e-16_ohm_m2": 15.3, "resistivity_times_mean_free_path_along_worst_axis_1e-16_ohm_m2": 16.9, "spin_polarisation_of_current_percent": 49}, "structure": {"cell": {"a": 5.201, "c": 12.012}, "sites": [["Sc", "3a", 0, 0, 0], ["Nb", "3a", 0, 0, 0.251], ["Mn", "3a", 0, 0, 0.6288], ["Mn", "9b", 0.167, 0.833, 0.4628]], "relaxed_in": "r²SCAN", "starting_structure": "a calculated one from the Open Quantum Materials Database"}, "ground_state": {"method": "r²SCAN", "program": "dft", "energy_above_hull_meV_per_atom": 50, "magnetic_order": "ferrimagnetic"}, "notes_on_the_results": {"notes": ["The plasma frequency is 3.05 eV in the ab plane and 2.98 along c, with a root mean square of 3.03.", "The resistivity times λ is 15.3 × 10⁻¹⁶ Ω m² in the ab plane and 16.9 along c, with a harmonic mean of 15.8.", "The mean plasma frequency is 2.61 eV for the majority spin and 1.52 eV for the minority spin, which add in squares. In these sums the two spins have 0.55 and 0.21 states per eV and atom, with root-mean-square velocities of 2.73 and 2.55 × 10⁵ m/s. With one relaxation time, the current's spin polarisation is 49%, in favour of the majority spin.", "The remaining notes are on the crystal's structure and ground state.", "The crystal's relaxation began in space group F-43m with 6 atoms in the primitive cell, and didn't keep that symmetry.", "Against the structure on which the magnetic orders were first compared, the lowest one's relaxation strains the crystal by up to 4.0%."]}, "run_times": {"this_property": ["r²SCAN single point with band energies, 3 runs (6 atoms, 1,024 k-points, spin-polarised): from 16 s (bands at 85 k-points) to 24 s (bands at 320 k-points) on 16 vCPUs (AMD EPYC), summing to 62 s.", "BoltzTraP2, band interpolation and Boltzmann transport, 2 runs (6 atoms, 9 bands): 6 s (85 irreducible k-points) and 7 s (231 irreducible k-points) on 4 vCPUs (AMD EPYC).", "Together these used 17 vCPU-minutes."]}}